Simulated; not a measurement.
{"formula": "Mg4Ga2Sn3", "space_group": "P-1", "property": "orbital make-up of the electronic states", "method": {"name": "r²SCAN, with Löwdin's projections of the states", "program": "our DFT code", "known_error": "In our tests on 61 crystals, our DFT code and VASP agreed within 0.05 eV on a centre and 1 point on a share nine times in ten, but another choice of orbitals often changes a share by 10 to 60% of itself, and typically moves a centre by 0.1 eV, or by 0.3 for an early metal's d and 0.7 for a metal's p."}, "notes": ["Our DFT code projects the states on free atoms' orbitals, made orthogonal by Löwdin's method, and our own script averages over energy, so counts and shares are approximate.", "A shell's centre is the mean energy of the middle 80% of its filled states, over all its element's atoms, and its marks are the means around their 10% and 90% points. Its count includes its share of the bonds, so a formally empty shell has one too.", "Energies are from the Fermi level, and states are counted down to −17 eV. A shell may have gaps between its marks, so its centre is a mean and needn't be a level. Weight in a distant band can pull a mark far out, and the centre too.", "Densities of states are of both spins, and are converged to about 5%, except beside narrow peaks and in dips. Those at the Fermi level are averaged over about 0.1 eV, so beside a steep edge they take in its tail.", "The rest of the states lies in shells that aren't named, such as most elements' outer s, or in no orbital, as between the atoms. Most metals' empty p shells aren't projected on, so their neighbours' counts and shares take in part of that weight.", "These states are calculated without spin–orbit coupling, which would split Sn 5p.", "The remaining notes are on the crystal's structure and ground state.", "The crystal's structure is within 0.1 Å of space group C2/m.", "r²SCAN puts grey tin, the reference for Sn, about 0.1 eV per atom too far below white tin, the metal (against the real difference in Mehl et al., arXiv:2010.07168). So a metal's formation energy can be about 0.1 eV too high for each Sn atom, as our fit to measured intermetallics also finds, with a wide scatter. That changes its energy above the hull only where elemental Sn is a competing phase."], "caution": "The crystal's structure or ground state is in some doubt; see the notes after the results.", "values": {"filled_shells": {"Ga 4s": {"electrons_per_atom": 1.6, "centre_eV": -5.74, "lower_mark_eV": -9.2, "upper_mark_eV": -1.5}, "Ga 4p": {"electrons_per_atom": 2.6, "centre_eV": -3.08, "lower_mark_eV": -8.0, "upper_mark_eV": -0.5}, "Sn 5s": {"electrons_per_atom": 1.6, "centre_eV": -7.31, "lower_mark_eV": -9.8, "upper_mark_eV": -2.5}, "Sn 5p": {"electrons_per_atom": 3.2, "centre_eV": -2.99, "lower_mark_eV": -6.8, "upper_mark_eV": -0.7}}, "states_at_the_fermi_level_per_eV_per_atom": 0.34, "mean_states_per_eV_per_atom_in_ranges_from_the_fermi_level": {"−1.5 to 0 eV": 0.37, "−0.3 to 0 eV": 0.36, "0 to 0.3 eV": 0.32, "0 to 1.5 eV": 0.37}, "shares_at_the_fermi_level_percent": {"Sn 5p": 40, "Ga 4p": 28, "Ga 4s": 8, "Sn 5s": 7, "the rest": 18}, "states_at_the_fermi_level_per_eV_per_atom_of_its_element": {"Ga 4s": 0.11, "Ga 4p": 0.42, "Sn 5s": 0.068, "Sn 5p": 0.4}}, "structure": {"cell": {"a": 5.274, "b": 5.288, "c": 9.804, "alpha": 89.6, "beta": 89.75, "gamma": 48.25}, "sites": [["Mg", "2i", 0.0806, 0.0827, 0.6834], ["Mg", "2i", 0.3056, 0.3055, 0.1045], ["Ga", "2i", 0.3919, 0.3921, 0.8055], ["Sn", "1a", 0, 0, 0], ["Sn", "2i", 0.2068, 0.2083, 0.3966]], "relaxed_in": "r²SCAN", "starting_structure": "a calculated one from the Alexandria database"}, "ground_state": {"method": "r²SCAN", "program": "our DFT code", "energy_above_hull_meV_per_atom": 116, "magnetic_order": "none"}, "notes_on_the_results": {"notes": ["Within 1.5 eV of the Fermi level the density of states, per eV and atom and averaged over about 0.1 eV, is highest (0.42) at +0.85 eV. Within 1.5 eV of the Fermi level it is lowest (0.32) at +0.20 eV.", "The remaining notes are on the crystal's structure and ground state.", "The crystal's relaxation moved far from the starting structure."]}, "run_times": {"this_property": ["Our DFT code, r²SCAN single point with density of states (9 atoms, 288 k-points, 1,666-point k-mesh for the density of states): 87 s on 16 vCPUs (Intel Xeon)."]}}